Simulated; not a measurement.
{"material": "amorphous SiO₂/largely crystalline HfO₂ with an oxide layer of 75% Be and 25% Mg", "family": "dipole layers between amorphous silica and largely crystalline hafnia", "design": {"dopant": "Be", "codopant": "Mg", "share": 25}, "added_cations_1e14_per_cm2": {"Be": 5.44, "Mg": 1.81}, "method": "Learned potentials made this structure. NEP89 quenched the two films, and PET-MAD relaxed them, and then, with every mass set to 25 u, melted the middle of the stack at 5000 K, held it at 3200 K for 4.5 ps, cooled it to 1400 K in 9 ps and then to 100 K, and relaxed it. r²SCAN at 500 eV (PAW, Γ point, dipole correction) then relaxed it for up to 12 steps, towards 0.12 eV/Å. Atoms tagged 0 stayed where the potentials put them, and those tagged 2 moved as one body. The undoped stacks' and crystalline oxides' values were calculated beforehand in the DFT code, with the same PAW files. A threshold shift is the vacuum step of a blank, which is the same stack with a layer of HfO₂, less this stack's.", "check_against_measurements": "This method missed its check: for six elements, differences between mean shifts were 0.32 V off, where 0.25 was allowed and predicting no change gives 0.44. That supports a large change's direction, and not its size. The other quantities are unchecked. No measured shift was compared for Be.", "limits": "There is no silicon channel, gate metal or fixed charge, and the layer was put at the interface by hand. The potentials have no explicit long-range electrostatics. PET-MAD's energies favour large dipoles more than r²SCAN's do, so it probably exaggerates differences between layers. The slab's free faces can set its gap. The melt's height is fixed by an assumed volume for each oxide, which the added thickness mostly repeats.", "note": "This is one small glass. Its step scatters from glass to glass by 0.6 to 1.2 V, depending on the layer, so only the mean of many is a prediction. A state's shares are as the DFT code divides it among the atoms, and another division would give other shares.", "zero_of_the_shifts": "The blank only adds HfO₂ to HfO₂, which should shift nothing, yet its vacuum step lies 0.26 ± 0.05 V from that of the stack with no layer, for an unknown cause. So the zero of these shifts is unsure by about that much, and those from the blank were mostly more negative than the measured ones.", "threshold_shift_of_all_cells_V": {"mean": 0.016, "standard_error": 0.08, "cells": 127, "mean_from_the_stack_with_no_layer": 0.277}, "r2SCAN": {"vacuum_step_hafnia_less_silica_eV": -1.158, "slab_gap_eV": 4.127, "highest_filled_state_shares": {"Si": 0.0, "O": 0.95, "Hf": 0.05, "Be": 0.0, "Mg": 0.0}, "lowest_empty_state_shares": {"Si": 0.0, "O": 0.39, "Hf": 0.61, "Be": 0.0, "Mg": 0.0}, "threshold_shift_V": -0.215, "largest_force_left_eV_per_angstrom": 0.065, "dopants": {"Be": {"effective_coordination_number": 3.21, "oxygen_bond_angstrom": 1.565, "share_of_its_oxygens_on_Si": 0.53, "share_of_its_oxygens_on_Hf": 0.63}, "Mg": {"effective_coordination_number": 4.75, "oxygen_bond_angstrom": 2.066, "share_of_its_oxygens_on_Si": 0.73, "share_of_its_oxygens_on_Hf": 0.55}}, "Si_O_Si_bridges": 39, "oxygens_on_one_Si": 18, "O_O_bonds": 0}, "structure_from_the_learned_potentials": {"cell_angstrom": [10.5, 10.5, 28.0], "elements": "Si Si Si O Si O Si O O O O Si Si Si Si O O Si O Si Si O O Si O Si O O Si O O Si O Si O Si Si O Si Si Si O O O O O O O O Si O O O O Si O O O O O O O O O O O O O O O O O O Hf Hf O O O O O O O O O Hf O O O O O O O O Hf O O O Hf O Hf O O Hf O Hf Hf Hf O O O Hf O O Hf Hf O O Hf O O Hf Hf O O O Hf Hf O O Hf Hf O Hf O O O O Hf Hf O O Hf O O O Be O O Be O O O Be Mg Be Be Be Mg O O", "tags": "1011110001110111010111011010011010000100011100000101010010010000010101112111121121112221222121112212112211222222221122221121211112112121121212211111111111111111", "positions_angstrom": [[1.677, 8.413, 11.483], [4.583, 10.281, 6.327], [5.667, 6.924, 11.462], [9.393, 0.684, 12.515], [10.196, 6.979, 15.398], [8.296, 3.921, 10.345], [7.96, 3.932, 8.713], [3.571, 0.845, 5.569], [2.392, 4.998, 7.831], [2.243, 4.804, 13.004], [5.848, 7.032, 9.862], [5.34, 6.395, 15.316], [2.43, 1.911, 6.086], [1.777, 3.69, 11.883], [4.624, 3.203, 10.565], [2.856, 0.968, 10.075], [4.439, 0.126, 7.93], [3.051, 6.18, 13.138], [9.932, 1.533, 7.585], [9.464, 4.804, 11.211], [8.416, 0.033, 11.387], [3.048, 8.883, 10.711], [4.771, 2.489, 9.108], [2.95, 10.432, 11.276], [5.301, 4.65, 10.49], [3.667, 1.329, 8.732], [2.966, 6.38, 9.976], [2.744, 3.464, 5.658], [8.448, 7.494, 6.884], [0.375, 5.515, 15.589], [1.647, 2.25, 12.459], [3.612, 7.319, 6.614], [2.001, 7.35, 12.658], [7.721, 10.218, 6.145], [0.664, 5.128, 5.965], [2.115, 6.365, 8.663], [6.062, 6.389, 8.353], [7.036, 0.71, 11.932], [2.249, 4.91, 6.206], [8.604, 1.15, 8.439], [9.87, 1.815, 5.982], [3.071, 3.794, 10.804], [0.409, 8.24, 10.51], [9.178, 6.304, 10.598], [9.361, 3.34, 5.644], [0.924, 1.578, 5.517], [7.606, 2.42, 8.254], [9.434, 7.773, 8.162], [8.337, 8.736, 5.843], [10.05, 7.204, 9.562], [4.711, 6.505, 7.492], [5.301, 2.556, 11.851], [7.852, 10.403, 7.758], [8.365, 8.928, 11.654], [9.651, 4.77, 6.388], [9.295, 4.494, 7.96], [0.583, 6.157, 8.992], [6.132, 10.405, 5.8], [3.072, 6.178, 5.558], [9.0, 4.61, 12.712], [4.128, 8.732, 6.028], [7.008, 7.414, 7.578], [8.808, 6.131, 6.053], [6.715, 4.896, 8.342], [2.352, 7.602, 7.624], [0.677, 8.157, 14.926], [8.712, 0.802, 5.402], [1.577, 9.993, 12.145], [2.51, 1.845, 7.713], [8.877, 0.632, 9.945], [6.85, 6.183, 12.278], [0.48, 4.26, 11.056], [8.645, 1.699, 22.525], [5.611, 9.856, 15.361], [0.206, 1.394, 16.514], [6.067, 7.795, 14.899], [7.297, 8.491, 18.603], [8.614, 3.45, 20.57], [6.552, 0.108, 16.846], [9.581, 1.576, 14.917], [0.96, 8.685, 22.598], [5.766, 0.868, 14.096], [9.792, 5.166, 18.974], [4.703, 5.267, 19.001], [4.769, 5.187, 21.054], [8.648, 8.692, 22.534], [8.612, 10.438, 20.578], [6.456, 5.259, 15.058], [5.889, 3.441, 20.758], [3.399, 1.692, 22.536], [8.618, 6.949, 20.569], [7.485, 1.952, 18.699], [0.644, 6.944, 20.769], [1.774, 3.205, 18.755], [4.245, 6.21, 11.997], [2.064, 5.149, 17.983], [3.4, 8.682, 22.525], [7.358, 6.94, 22.151], [1.251, 3.162, 16.752], [10.025, 5.196, 21.056], [2.528, 7.956, 17.071], [8.779, 3.667, 16.404], [7.353, 3.445, 22.151], [3.366, 6.921, 20.576], [3.398, 6.757, 18.365], [3.135, 10.206, 18.341], [10.025, 8.69, 21.067], [3.359, 10.444, 20.58], [3.36, 3.432, 20.571], [3.398, 5.178, 22.531], [10.025, 1.693, 21.063], [0.958, 1.693, 22.593], [0.955, 5.193, 22.588], [7.356, 10.442, 22.159], [7.632, 7.972, 13.296], [9.372, 7.357, 16.718], [0.637, 3.443, 20.772], [2.11, 10.439, 22.168], [6.209, 8.688, 22.582], [0.638, 10.44, 20.785], [8.503, 3.625, 18.381], [7.681, 10.471, 18.412], [6.204, 5.192, 22.58], [4.288, 0.134, 12.122], [8.645, 5.2, 22.521], [8.594, 7.032, 18.484], [7.907, 1.146, 13.909], [7.652, 9.638, 14.366], [10.044, 8.521, 19.011], [2.108, 6.935, 22.161], [2.284, 9.216, 15.492], [4.979, 6.382, 16.91], [4.768, 1.692, 21.06], [4.253, 8.622, 18.985], [6.206, 1.698, 22.583], [10.428, 2.222, 18.724], [9.375, 0.019, 17.382], [4.776, 8.686, 21.058], [8.305, 4.567, 14.712], [5.884, 10.442, 20.774], [3.911, 10.206, 16.53], [2.109, 3.439, 22.159], [5.89, 6.937, 20.76], [7.295, 5.328, 18.182], [3.039, 1.705, 18.607], [1.187, 4.75, 16.641], [8.948, 6.734, 14.287], [7.377, 3.087, 13.764], [10.431, 9.533, 17.976], [3.869, 6.253, 14.535], [1.288, 10.188, 17.558], [1.404, 0.484, 15.131], [4.54, 9.248, 12.833], [6.83, 4.058, 12.038], [5.532, 1.115, 12.485], [5.806, 5.54, 18.005], [3.818, 5.349, 10.64], [0.615, 0.949, 13.376], [3.834, 9.107, 14.179], [5.674, 8.371, 12.235]]}, "structure_after_r2SCAN": {"cell_angstrom": [10.5, 10.5, 28.0], "elements": "Si Si Si O Si O Si O O O O Si Si Si Si O O Si O Si Si O O Si O Si O O Si O O Si O Si O Si Si O Si Si Si O O O O O O O O Si O O O O Si O O O O O O O O O O O O O O O O O O Hf Hf O O O O O O O O O Hf O O O O O O O O Hf O O O Hf O Hf O O Hf O Hf Hf Hf O O O Hf O O Hf Hf O O Hf O O Hf Hf O O O Hf Hf O O Hf Hf O Hf O O O O Hf Hf O O Hf O O O Be O O Be O O O Be Mg Be Be Be Mg O O", "tags": "1011110001110111010111011010011010000100011100000101010010010000010101112111121121112221222121112212112211222222221122221121211112112121121212211111111111111111", "positions_angstrom": [[1.611, 8.519, 11.515], [4.583, 10.281, 6.327], [5.642, 7.055, 11.45], [9.319, 0.896, 12.508], [10.157, 7.316, 15.332], [8.284, 3.968, 10.351], [7.96, 3.932, 8.713], [3.571, 0.845, 5.569], [2.392, 4.998, 7.831], [2.264, 4.867, 12.96], [5.85, 7.093, 9.847], [5.262, 6.66, 15.277], [2.43, 1.911, 6.086], [1.782, 3.77, 11.828], [4.59, 3.286, 10.512], [2.795, 1.015, 10.043], [4.439, 0.126, 7.93], [3.014, 6.277, 13.11], [9.932, 1.533, 7.585], [9.447, 4.87, 11.205], [8.363, 0.183, 11.402], [3.005, 8.991, 10.794], [4.771, 2.489, 9.108], [2.861, 10.565, 11.312], [5.276, 4.731, 10.432], [3.667, 1.329, 8.732], [2.982, 6.461, 9.956], [2.744, 3.464, 5.658], [8.448, 7.494, 6.884], [0.466, 5.935, 15.529], [1.683, 2.304, 12.36], [3.612, 7.319, 6.614], [1.93, 7.417, 12.656], [7.721, 10.218, 6.145], [0.664, 5.128, 5.965], [2.115, 6.365, 8.663], [6.062, 6.389, 8.353], [6.975, 0.872, 11.904], [2.249, 4.91, 6.206], [8.604, 1.15, 8.439], [9.87, 1.815, 5.982], [3.046, 3.889, 10.73], [0.382, 8.311, 10.5], [9.152, 6.359, 10.578], [9.361, 3.34, 5.644], [0.924, 1.578, 5.517], [7.606, 2.42, 8.254], [9.434, 7.773, 8.162], [8.337, 8.736, 5.843], [10.053, 7.242, 9.564], [4.711, 6.505, 7.492], [5.235, 2.693, 11.834], [7.852, 10.403, 7.758], [8.332, 9.087, 11.689], [9.651, 4.77, 6.388], [9.295, 4.494, 7.96], [0.59, 6.181, 9.022], [6.132, 10.405, 5.8], [3.072, 6.178, 5.558], [9.025, 4.748, 12.722], [4.128, 8.732, 6.028], [7.008, 7.414, 7.578], [8.808, 6.131, 6.053], [6.715, 4.896, 8.342], [2.352, 7.602, 7.624], [0.545, 8.558, 14.804], [8.712, 0.802, 5.402], [1.482, 10.104, 12.165], [2.51, 1.845, 7.713], [8.88, 0.691, 9.95], [6.817, 6.327, 12.287], [0.462, 4.328, 11.043], [8.542, 2.138, 22.457], [5.531, 10.128, 15.352], [0.155, 1.813, 16.442], [5.978, 8.059, 14.851], [7.198, 8.902, 18.493], [8.512, 3.889, 20.502], [6.499, 0.513, 16.756], [9.52, 1.93, 14.838], [0.857, 9.124, 22.53], [5.693, 1.075, 14.048], [9.71, 5.594, 18.911], [4.623, 5.683, 18.948], [4.666, 5.626, 20.987], [8.546, 9.13, 22.466], [8.509, 10.878, 20.51], [6.387, 5.534, 15.061], [5.786, 3.88, 20.69], [3.296, 2.131, 22.469], [8.515, 7.388, 20.501], [7.414, 2.358, 18.627], [0.542, 7.383, 20.701], [1.715, 3.632, 18.704], [4.23, 6.302, 11.984], [2.012, 5.547, 17.958], [3.298, 9.122, 22.457], [7.256, 7.38, 22.083], [1.224, 3.564, 16.695], [9.922, 5.634, 20.988], [2.418, 8.287, 16.965], [8.778, 4.011, 16.344], [7.25, 3.884, 22.083], [3.263, 7.36, 20.509], [3.328, 7.176, 18.3], [3.074, 10.671, 18.27], [9.922, 9.129, 21.0], [3.256, 10.883, 20.512], [3.257, 3.871, 20.503], [3.296, 5.617, 22.463], [9.923, 2.132, 20.995], [0.855, 2.132, 22.525], [0.853, 5.632, 22.521], [7.254, 10.882, 22.091], [7.557, 8.189, 13.318], [9.32, 7.705, 16.641], [0.534, 3.882, 20.704], [2.007, 10.878, 22.1], [6.107, 9.127, 22.514], [0.535, 10.879, 20.717], [8.44, 4.03, 18.32], [7.632, 10.879, 18.327], [6.101, 5.631, 22.512], [4.231, 0.283, 12.1], [8.543, 5.638, 22.454], [8.507, 7.446, 18.406], [7.836, 1.38, 13.892], [7.603, 9.873, 14.357], [9.928, 8.963, 18.938], [2.006, 7.374, 22.094], [2.199, 9.544, 15.417], [4.9, 6.76, 16.86], [4.665, 2.131, 20.993], [4.14, 9.054, 18.907], [6.103, 2.137, 22.516], [10.359, 2.653, 18.656], [9.322, 0.442, 17.295], [4.674, 9.126, 20.99], [8.211, 4.814, 14.642], [5.781, 10.881, 20.706], [3.831, 10.554, 16.45], [2.006, 3.878, 22.092], [5.788, 7.376, 20.692], [7.217, 5.722, 18.111], [3.022, 2.155, 18.534], [1.194, 5.148, 16.599], [8.896, 6.957, 14.257], [7.258, 3.318, 13.735], [10.363, 9.962, 17.914], [3.811, 6.424, 14.507], [1.234, 10.59, 17.54], [1.355, 0.846, 15.105], [4.475, 9.388, 12.793], [6.727, 4.211, 11.999], [5.468, 1.267, 12.456], [5.727, 5.933, 17.955], [3.824, 5.439, 10.624], [0.527, 1.171, 13.356], [3.756, 9.312, 14.143], [5.609, 8.51, 12.194]]}, "run_times": ["melt and quench of 2 cells with the learned potential PET-MAD, 64 runs (160 atoms): 1,995 to 9,053 s each on 4 vCPUs (AMD EPYC, Intel Xeon).", "r²SCAN relaxation, 128 runs (160 atoms): 138 to 1,126 s each on 16 vCPUs (AMD EPYC, Intel Xeon).", "HSE06 single point, 4 runs (160 atoms): 583 to 738 s each on 16 vCPUs (Intel Xeon)."]}